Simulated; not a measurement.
{"formula": "Ba3Pt4Al4", "space_group": "Cmcm", "property": "relaxed structure and formation energy", "method": {"name": "r²SCAN", "program": "our DFT code", "known_error": "On alloys and other crystals with few anions or none in our tests, it missed measured formation enthalpies by 0.05 eV per atom and volumes by 1.5% on average. Its competing phases and elements may have used one too. Put on one zero, their energies agreed within 0.13 meV per atom in nine of ten, but about one magnetic run in fifty ended in another state."}, "notes": ["A learned potential took the relaxation's first steps, and DFT finished it. No distortion of lower symmetry was looked for, except any that an order of spins or orbitals brings, so the crystal may be unstable against one.", "The values with spin–orbit coupling rest on a further run, with no atom moved. All the others leave it out. In our tests on six compounds, our DFT code and VASP differed by 0.01 eV per atom on average in the coupling's effect on the formation energy.", "The hull is built from a list of measured and predicted phases of these elements, in the same method. Most of those were relaxed by a learned potential and then loosely by DFT, which in a few left the potential's cell as it was.", "In our tests the cohesive energies of 22 transition metals missed by 0.4 eV per atom on average, and a compound carries its elements' errors in proportion.", "The states at the Fermi level are averaged over about 0.1 eV.", "A label such as Ba1 counts that element's sites, in the structure's order.", "The formation energy is relative to bcc Ba, fcc Pt and fcc Al.", "Our list of phases has no other structure of this formula, so none was compared."], "values": {"formation_energy_eV_per_atom": -0.951, "energy_above_hull_meV_per_atom": 16, "cohesive_energy_eV_per_atom": 4.88, "band_gap_eV": 0.0, "states_at_fermi_level_per_eV_per_atom": 0.49, "unenhanced_sommerfeld_coefficient_mJ_per_K2_per_mol_of_atoms": 1.14, "density_g_per_cm3": 8.21, "volume_Å3_per_atom": 23.9, "magnetic_order": "none", "formation_energy_with_spin_orbit_eV_per_atom": -0.929, "band_gap_with_spin_orbit_eV": 0.0, "states_at_fermi_level_with_spin_orbit_per_eV_per_atom": 0.47, "dimensions_of_bonding": 3, "is_polar": false, "nearest_neighbours_Å": {"Pt–Al": 2.49, "Ba–Pt": 3.33}, "neighbours": {"Ba1": "6 Pt (2 at 3.33, 2 at 3.37 and 2 at 3.63 Å), 4 Al (2 at 3.38 and 2 at 3.41 Å) and 4 Ba at 3.82 Å", "Ba2": "8 Pt (6 at 3.44 to 3.58 and 2 at 4.06 Å), 4 Al (2 at 3.49 and 2 at 3.56 Å) and 4 Ba (2 at 3.82 and 2 at 4.14 Å)", "Pt1": "4 Al (1 at 2.49, 1 at 2.57 and 2 at 2.59 Å), 5 Ba (1 at 3.37, 2 at 3.49 and 2 at 3.58 Å) and 1 Pt at 3.55 Å", "Pt2": "4 Al (1 at 2.51, 1 at 2.53 and 2 at 2.54 Å), 6 Ba at 3.33 to 4.06 Å and 5 Pt (1 at 4.05, 2 at 4.12 and 2 at 4.13 Å)", "Al1": "4 Pt (1 at 2.49, 2 at 2.54 and 1 at 2.57 Å), 3 Al (2 at 2.88 and 1 at 2.95 Å) and 3 Ba (1 at 3.41 and 2 at 3.49 Å)", "Al2": "4 Pt (1 at 2.51, 1 at 2.53 and 2 at 2.59 Å), 3 Al (1 at 2.84 and 2 at 2.88 Å) and 3 Ba (1 at 3.38 and 2 at 3.56 Å)"}, "lowest_mixture_of_other_formulas": [{"formula": "BaPtAl", "space_group": "P2_13", "share_of_atoms": 0.545, "formation_energy_eV_per_atom": -0.92, "structure_is_by_analogy": true}, {"formula": "BaPt2Al2", "space_group": "P2_1/c", "share_of_atoms": 0.455, "formation_energy_eV_per_atom": -1.024, "structure_is_by_analogy": true}], "energy_above_that_mixture_meV_per_atom": 16}, "structure": {"cell": {"a": 10.707, "b": 8.179, "c": 12.011}, "sites": [["Ba", "4c", 0, 0.0085, 0.25], ["Ba", "8e", 0.22, 0, 0], ["Pt", "8f", 0, 0.3113, 0.5735], ["Pt", "8g", 0.189, 0.3322, 0.25], ["Al", "8f", 0, 0.385, 0.1273], ["Al", "8g", 0.1328, 0.6333, 0.25]], "relaxed_in": "r²SCAN", "before_relaxation": {"source": "a calculated one from the Materials Project", "space_group": "Cmcm", "cell": {"a": 10.894, "b": 8.23, "c": 11.967}, "sites": [["Ba", "4c", 0, 0.0234, 0.25], ["Ba", "8e", 0.2187, 0, 0], ["Pt", "8f", 0, 0.3004, 0.5739], ["Pt", "8g", 0.1861, 0.3466, 0.25], ["Al", "8f", 0, 0.3973, 0.1246], ["Al", "8g", 0.1353, 0.6488, 0.25]]}}, "notes_on_the_results": {"notes": ["No lower state came from starting with parallel spins."]}, "run_times": {"relaxation_and_ground_state": ["The learned potential PET-MAD, first guess at the structure, which DFT may not use (22 atoms): 11 s on 4 vCPUs (AMD EPYC).", "Our DFT code, r²SCAN single point, 2 runs (22 atoms): 18 s (72 k-points, light settings) and 30 s (18 k-points, spin-polarised) on 4 vCPUs (AMD EPYC).", "Our DFT code, r²SCAN single point, 3 runs (22 atoms): from 15 s (72 k-points, spin-polarised, light settings) to 18 s (180 k-points) on 16 vCPUs (AMD EPYC), summing to 48 s.", "Our DFT code, r²SCAN relaxation (22 atoms, 96 k-points, 7 steps): 28 s on 16 vCPUs (AMD EPYC).", "Our DFT code, r²SCAN single point with band energies (22 atoms, 96 k-points, bands at 78 k-points): 29 s on 16 vCPUs (AMD EPYC).", "Our DFT code, r²SCAN single point with density of states (22 atoms, 63 k-points, 504-point k-mesh for the density of states): 28 s on 16 vCPUs (AMD EPYC).", "Our DFT code, r²SCAN+SOC single point with density of states (22 atoms, 63 k-points, 504-point k-mesh for the density of states): 98 s on 16 vCPUs (AMD EPYC).", "Together these used 66 vCPU-minutes."]}}